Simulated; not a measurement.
{"formula": "Ca2MgZn5", "space_group": "Cmcm", "property": "vacancy", "of": {"defect": "Zn vacancy", "site": ["Zn", "4c", 0, 0.3921, 0.25], "ends_as": "Mg on Zn's site beside a vacancy of Mg", "charge": 0}, "method": {"name": "r²SCAN supercell, relaxed in a fixed cell", "program": "dft", "known_error": "In 25 pure metals the vacancy's energy was 0.3 eV from the measured one on average and up to 1.1 eV off; no alloy or metallic compound was checked, and of magnetic compounds only two oxides, whose O vacancies were 0.3 and 0.9 eV too high."}, "notes": ["It is in a supercell of 48 atoms that repeats every 9.3 Å.", "Its cell was run without spin, so no moment was looked for.", "In the compound the chemical potential of Zn is at most its element's, and wherever it is lower, the vacancy costs less by as much.", "An element's sites are numbered in the order in which the structure lists them."], "structure": {"cell": {"a": 4.39, "b": 16.286, "c": 9.298}, "sites": [["Ca", "4a", 0, 0, 0], ["Ca", "4c", 0, 0.2046, 0.25], ["Mg", "4c", 0, 0.5581, 0.25], ["Zn", "4c", 0, 0.3921, 0.25], ["Zn", "8f", 0, 0.184, 0.6119], ["Zn", "8f", 0, 0.3423, 0.5136]], "relaxed_in": "r²SCAN", "starting_structure": "a calculated one from the Alexandria database"}, "values": {"formation_energy_with_its_atom_put_in_its_element_eV": 0.49, "the_same_with_no_atom_moved_eV": 1.21, "element_as": "hcp Zn (space group P6_3/mmc)", "change_of_net_moment_muB": null}, "ground_state": {"method": "r²SCAN", "program": "dft", "energy_above_hull_meV_per_atom": 88, "magnetic_order": "none"}, "notes_on_the_results": {"notes": ["Of the sites that DFT relaxed, the cheapest is Zn1.", "Relaxing moves the nearest atoms: 6 Zn by 0.03 Å outwards on average; 1 Mg by 2.42 Å inwards; 1 Ca by 0.03 Å inwards. One Mg atom moves into the empty site and leaves its own, so the defect is an antisite beside a vacancy of Mg. The distances that shorten by 0.4 Å or more, to under 3.6 Å, are 2 Mg–Zn from 4.28 to 2.73 Å, 1 Ca–Mg from 5.76 to 3.30 Å and 4 Mg–Zn from 4.69 to 2.99 Å.", "A learned potential (PET-OMat) gave DFT its first guesses. It also pushed the atoms around this vacancy to look for other minima, and the lowest that it reached in that way led DFT to the same energy as another starting structure. From the undistorted crystal, DFT reached the same energy. Also relaxed: Zn2, 0.33 eV higher (its largest move is Ca's 0.55 Å); Zn3 from its first guess, 0.48 eV higher (its largest move is Zn's 1.21 Å and its shortest new contact is Zn–Zn at 2.66 Å); Zn3 from a pushed guess, 0.52 eV higher (its largest move is Zn's 1.30 Å and its shortest new contact is Zn–Zn at 2.66 Å); Zn3 from the undistorted crystal, 0.60 eV higher. That comparison is only on the relaxation's coarser k-points."]}, "run_times": {"this_property": ["The learned potential PET-OMat, relaxations of a supercell with a vacancy (47 atoms, 3 defect positions): 1.7 min on 16 vCPUs (AMD EPYC).", "r²SCAN relaxation in a fixed cell, 10 runs (3×3×3 k-mesh): from 30 s (48 atoms, 4 steps) to 90 s (47 atoms, 7 steps) on 16 vCPUs, summing to 9.6 min.", "r²SCAN single point, 6 runs: from 18 s (47 atoms, 3×3×3 k-mesh) to 2.9 min (47 atoms, 160 k-points) on 16 vCPUs, summing to 6.9 min.", "r²SCAN single point (16 atoms, 81 k-points): 21 s on 4 vCPUs (Intel Xeon).", "Together these used 4.9 vCPU-hours.", "Its runs, timed or not, include those on the perfect crystal, but not any shared ones behind its element's energy."]}}